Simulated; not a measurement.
{"material": "amorphous As₄₇Te₅₃", "family": "selector and phase-change alloys", "design": {"base": "Te", "second": "As", "second_percent": 47, "third": null, "third_percent": 0, "fourth": null, "fourth_percent": 0}, "nominal_atomic_percent": {"As": 47.0, "Te": 53.0}, "method": "One cell of this glass. A learned potential (a NEP) made a melt of about 100 atoms at 1400 K. The DFT code then cooled it on r²SCAN+rVV10's own forces, from 1200 to 300 K at 14 K/ps under 0.3 GPa, at Γ, with large-core PAW datasets, a cutoff of 300 eV, a smearing of 0.15 eV, steps of 12 fs and a loose convergence of the electrons. It then relaxed the atoms and the volume at 0 K, with its usual datasets. One cell's values scatter about the glass's. The load was chosen to bring six trial glasses near their measured densities when a learned potential cooled them. So fast a quench leaves more disorder than a real glass has, and the composition may really crystallise or unmix. The DFT code calculated the cells in r²SCAN+rVV10 at Γ, without spin. A cell counts as relaxed if no force is over 0.15 eV/Å. A learned potential proposes how the ions follow a strain or a field, and directions in which it slides are pinned. That can leave one cell's modulus a fifth too high. The moduli are Voigt's averages, an upper bound. Neighbours are counted within 0.4 Å of the sum of their covalent radii but not across four-membered rings, and their means are over the atoms. The mean bond length averages each kind of bond's median. The formation energy is from the elements' crystals, in the same build and at the same cutoff but on their own k-meshes, with no correction. The electrons' responses are plain r²SCAN's. ε∞ and the Born charges are by perturbation theory, on a shifted 2×2×2 mesh. The spectrum is the DFT code's, of independent electrons on a 2×2×2 mesh, with the empty bands raised by HSE06's shift. Tauc's line is fitted where α is 100,000 to 400,000 per cm. The index is at 1550 nm, from that spectrum alone. The index leaves out the defects' absorption, below the Tauc gap or under 0.25 eV in r²SCAN. From that cut up to the foot of the range of Tauc's fit, or to 0.2 eV above the cut if that is higher, ε₂ is capped by a curve of Tauc's form, (1 − cut/E)², which is scaled to meet the spectrum there, so that ε₂ falls to zero with no step. That shape is a choice. The cut, and the share of ε₂ that the cap keeps, are the whole glass's. A nearly gapless cell's index can be a fifth from the others'. In plain r²SCAN this cell's gap is 0.66 eV at Γ, but 0.61 eV on the spectrum's mesh, so a gap at Γ overstates its band gap.", "check_against_measurements": "None of these values has been checked against measurements.", "atoms_in_the_cell": {"As": 46, "Te": 52}, "density_g_per_cm3": 5.284, "youngs_modulus_gpa": null, "mean_coordination": 2.51, "mean_bond_length_angstrom": 2.624, "formation_energy_ev_per_atom": 0.11, "static_dielectric_constant": 20.988, "refractive_index": 4.007, "tauc_gap_ev": 0.836, "bulk_modulus_gpa": null, "shear_modulus_gpa": null, "electronic_dielectric_constant": 14.55, "hse06_gap_between_levels_at_gamma_ev": 0.955, "failures": [], "structure_relaxed_by_dft": {"cubic_cell_side_angstrom": 14.687, "positions_angstrom": {"As": [[4.153, 6.204, 6.442], [11.256, 4.532, 5.387], [5.859, 1.286, 0.258], [7.719, 13.197, 2.224], [14.297, 8.278, 0.094], [7.996, 3.425, 5.569], [6.118, 8.988, 11.428], [9.232, 14.383, 7.344], [9.849, 9.811, 13.173], [4.075, 12.379, 14.495], [3.203, 10.057, 14.572], [12.118, 4.777, 12.721], [7.583, 11.198, 0.698], [4.545, 12.617, 12.101], [6.014, 3.259, 7.073], [10.736, 10.033, 6.89], [8.637, 11.983, 13.251], [8.119, 0.317, 0.544], [5.814, 13.231, 5.498], [1.709, 7.025, 14.079], [7.518, 11.723, 9.479], [4.169, 0.187, 6.43], [7.287, 8.245, 6.041], [6.709, 11.367, 11.783], [2.435, 1.646, 10.996], [8.93, 11.568, 6.134], [9.27, 5.291, 6.637], [10.797, 2.61, 0.236], [5.195, 8.98, 0.945], [2.155, 0.032, 3.206], [9.268, 7.157, 5.025], [11.516, 13.79, 6.453], [10.391, 4.017, 11.117], [12.51, 6.652, 5.792], [3.201, 8.165, 7.67], [13.205, 6.229, 3.437], [12.083, 7.15, 11.976], [9.112, 7.21, 9.188], [8.988, 2.224, 1.912], [11.792, 11.948, 8.118], [13.048, 0.808, 2.239], [0.23, 4.714, 10.489], [0.134, 9.064, 2.342], [10.549, 12.56, 4.538], [0.877, 6.791, 3.036], [5.284, 7.639, 4.754]], "Te": [[4.97, 14.438, 8.899], [6.707, 3.662, 14.122], [4.305, 3.505, 10.939], [14.47, 0.203, 4.39], [2.086, 13.253, 6.593], [9.933, 2.156, 8.139], [9.507, 2.041, 12.626], [8.355, 6.169, 2.776], [3.766, 6.754, 1.341], [5.712, 0.378, 12.432], [8.383, 5.757, 11.295], [1.386, 2.248, 8.652], [2.405, 10.431, 2.411], [10.693, 5.219, 0.162], [0.557, 5.169, 0.856], [4.239, 4.853, 13.725], [7.667, 10.187, 4.314], [12.427, 2.881, 7.053], [7.592, 0.433, 5.115], [10.803, 1.33, 3.586], [1.142, 8.001, 6.068], [12.926, 12.977, 1.634], [12.163, 10.462, 4.643], [1.748, 13.418, 13.802], [14.443, 0.031, 8.962], [14.123, 10.699, 13.789], [12.405, 1.0, 10.609], [0.002, 7.183, 11.525], [0.534, 11.094, 9.842], [11.703, 6.9, 9.386], [12.138, 10.633, 11.872], [0.834, 3.145, 12.529], [3.587, 9.533, 11.381], [6.952, 1.829, 9.065], [6.09, 5.694, 8.117], [9.27, 13.466, 10.181], [4.398, 9.828, 6.073], [14.573, 5.734, 7.149], [3.257, 2.491, 3.272], [6.816, 8.038, 13.763], [5.17, 13.195, 2.903], [14.027, 10.882, 7.245], [11.348, 13.746, 14.205], [13.442, 0.715, 13.156], [2.005, 0.954, 0.758], [2.686, 5.446, 9.729], [1.647, 3.856, 5.072], [13.889, 3.702, 3.728], [9.396, 9.805, 9.9], [3.035, 11.607, 8.776], [6.341, 4.688, 3.898], [9.966, 10.125, 1.135]]}}, "notes_on_the_results": {"why_null": "Values of youngs_modulus_gpa, bulk_modulus_gpa and shear_modulus_gpa that aren't known to be sound are left out."}, "run_times": ["melt and quench on a learned NEP in LAMMPS, and an anneal on PET-MAD-S 1.6, of which only 4 hot melts are used here, 6 runs (98 to 102 atoms): 1,004 to 1,055 s each on 4 vCPUs (AMD EPYC).", "r²SCAN+rVV10 dynamics in the DFT code, for one of a quench's four stages, 16 runs (98 to 102 atoms): 143 to 299 s each on one H100.", "r²SCAN+rVV10 relaxation, 4 runs (98 to 102 atoms): 186 to 435 s each on 8 vCPUs (Intel Xeon).", "r²SCAN optical spectrum and HSE06 levels in the DFT code, 4 runs (98 to 102 atoms): 145 to 288 s each on 16 vCPUs (AMD EPYC, Intel Xeon).", "r²SCAN+rVV10 elastic constants in the DFT code, with the ions' moves proposed by the learned potential PET-MAD-S 1.6, 4 runs (98 to 102 atoms): 297 to 461 s each on 16 vCPUs (AMD EPYC, Intel Xeon).", "r²SCAN response to a field in the DFT code, 4 runs (98 to 102 atoms): 21 to 29 s each on one H100.", "r²SCAN+rVV10 force constants in the DFT code, along moves proposed by the learned potential PET-MAD-S 1.6, 4 runs (98 to 102 atoms): 168 to 292 s each on 16 vCPUs (AMD EPYC, Intel Xeon)."]}